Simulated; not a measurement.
{"formula": "In3GaP4", "space_group": "P-43m", "property": "point defect", "of": {"defect": "Sn on In's site"}, "method": {"name": "r²SCAN supercell at one k-point, searched from several starting structures in PBEsol, corrected for its size, and set against HSE06's band edges", "program": "VASP 6.6.1, with our DFT code for the band edges and the permittivity, and pydefect 0.10.1 for the correction", "known_error": "Twenty donors' levels were 0.15 eV from measured ones on average, but the seven deeper than 0.1 eV were 0.4 off and the worst 1.4; formation energies were 0.5 eV off for Schottky and Frenkel pairs, nearly all in halides, and a like calculation of neutral oxygen vacancies was 0.8 eV off."}, "notes": ["Charges from +1 to −1 were calculated, in a supercell of 48 atoms whose images lie 10.0 Å apart. There, at one mean-value k-point, away from Γ, VASP relaxed eight defect structures with PBEsol, and then, with r²SCAN, the best at each charge that the defect held. A relaxation stops, often at its first step in the second functional, once it is predicted to gain under 4 meV more in the first or 8 meV in the second, and that gain is counted. One that runs out of steps may have up to 50 meV left. The size correction (after Kumagai and Oba) uses a static permittivity of 12.5.", "A DX centre isn't ruled out, since the search has missed that deep state of charge −1 in other such donors. Only the nearest neighbours are listed, so longer bonds may be left out.", "The remaining notes are on the crystal's structure and ground state.", "The gap in r²SCAN is typically 20 to 30% too narrow, by our tests."], "caution": "Some of these results are doubtful; see the notes after them.", "structure": {"cell": {"a": 5.792}, "sites": [["In", "3c", 0, 0.5, 0.5], ["Ga", "1a", 0, 0, 0], ["P", "4e", 0.2388, 0.2388, 0.2388]], "relaxed_in": "r²SCAN", "starting_structure": "a calculated one from the Alexandria database"}, "values": {"host_band_gap_eV": 1.57, "stable_charges": [1, 0], "transition_levels": [{"charges": "+1/0", "above_valence_band_eV": 1.56, "below_conduction_band_eV": 0.01, "kind": "shallow donor"}], "formation_energy_with_fermi_level_at_valence_band_top_eV": {"+1": -0.84, "0": 0.72}, "formation_energy_with_fermi_level_in_mid_gap_eV": -0.05, "growth_for_these_energies": {"favours_the_defect": "most", "chemical_potentials_from_elements_at_0_K_eV": {"Sn": 0.0, "In": -0.65}, "in_equilibrium_with": ["the phases into which the crystal would decompose, in its place", "solid GaP from the Materials Project", "solid SnP from our own calculations"]}}, "ground_state": {"method": "r²SCAN", "program": "our DFT code", "energy_above_hull_meV_per_atom": 19, "magnetic_order": "none"}, "notes_on_the_results": {"notes": ["Aligned by the mean electrostatic potential, HSE06's valence-band top lies 0.24 eV below r²SCAN's, and its conduction-band bottom 0.11 eV above r²SCAN's, whose gap is 1.22 eV with the supercell's settings. Unless it is said below, a deep level stays put while those edges move, so its depth changes by that edge's shift.", "The level (+1/0) is shallow: no deeper state of its electron was found by a search that began in PBEsol, and a hydrogen-like model with a calculated band mass of 0.11 free-electron masses binds it by under 0.01 eV.", "At a charge of +1, it has 4 P at 2.52 Å, where In had 4 P at 2.55 Å.", "These energies put the crystal 19 meV per atom above its competing phases of other formulas, which is within the functional's error, so it is taken as level with them, which narrows the chemical potentials' range or fixes them.", "With the Fermi level at the valence-band top, the formation energy is 3.13 eV at a charge of −1. By these runs that charge is never stable, and in a larger cell the defect may not keep it.", "With the Fermi level less than 0.84 eV above the valence-band top its energy is below zero, so it would form until it had pushed the Fermi level back."]}, "run_times": {"this_property": ["Our DFT code, r²SCAN single point (8 atoms, 54 k-points): 4 s on 4 vCPUs (Intel Xeon 6975P-C).", "Our DFT code, HSE06 single point with band energies (8 atoms, 5×5×5 k-mesh, bands at 2 k-points): 37 s on 16 vCPUs (AMD EPYC).", "Our DFT code, r²SCAN single point with band energies (8 atoms, 5×5×5 k-mesh, bands at 4 k-points): 7 s on 4 vCPUs (AMD EPYC).", "Our DFT code, r²SCAN DFPT Γ-point phonons, permittivity and Born charges with their ground state (8 atoms, 108 k-points, 500-point k-mesh for the density and further k-points of its own for the field's response): 28 s on 16 vCPUs (AMD EPYC).", "pydefect, finite-size charge corrections, 7 runs: 2 s each on 4 vCPUs (AMD EPYC), summing to 14 s.", "Its runs, timed or not, include those on the perfect crystal, and any on an element, but not those behind its hull of competing phases."]}}